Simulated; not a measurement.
{"material": "amorphous Ge₁₅S₅₀Te₃₅", "nominal_atomic_percent": {"Ge": 15.0, "S": 50.0, "Te": 35.0}, "how_its_cells_were_made": "A learned potential (a NEP) cooled 6 melts of about 100 atoms (starting temperature 1200 K) at 0.7 K/ps, under 0.3 GPa, and another, PET-MAD, annealed them. VASP, in r²SCAN+rVV10 without spin, then relaxed each glass's atoms and volume at 0 K. The melts were cooled under a load, which was chosen to bring six trial glasses near their measured densities. So fast a quench leaves more disorder than a real glass has, and the composition may really crystallise or unmix.", "cell": "Number 1 of 6. One cell's values scatter about the glass's.", "atoms_in_the_cell": {"Ge": 15, "S": 50, "Te": 35}, "structure": {"method": "A learned potential's quench, last relaxed in r²SCAN+rVV10 by our DFT code.", "cubic_cell_side_angstrom": 14.461, "positions_angstrom": {"Ge": [[4.52, 1.58, 5.9], [7.05, 3.74, 5.23], [14.06, 7.28, 4.47], [0.0, 1.77, 9.9], [13.09, 11.01, 1.97], [10.98, 6.43, 13.64], [8.87, 8.44, 11.7], [11.12, 5.39, 4.6], [0.01, 10.67, 13.83], [11.4, 7.96, 2.4], [1.09, 4.88, 9.39], [13.0, 4.41, 11.63], [6.62, 6.51, 10.23], [7.61, 5.81, 13.56], [3.87, 5.81, 9.51]], "S": [[2.78, 4.32, 10.75], [8.01, 8.14, 9.65], [12.46, 11.53, 14.34], [12.08, 3.93, 3.17], [0.39, 2.13, 1.49], [7.95, 3.92, 3.21], [2.24, 6.3, 8.08], [10.92, 8.37, 0.27], [8.36, 4.88, 6.69], [11.37, 2.19, 14.17], [7.82, 11.47, 10.88], [4.67, 7.46, 10.79], [10.71, 13.16, 5.46], [1.73, 0.39, 10.26], [4.34, 12.09, 10.57], [3.87, 3.28, 4.56], [14.46, 2.77, 11.91], [11.13, 3.82, 10.66], [4.98, 8.36, 6.74], [13.28, 6.82, 2.39], [9.47, 5.01, 0.02], [0.17, 9.37, 4.68], [7.44, 8.01, 13.37], [14.07, 8.91, 12.51], [13.32, 13.05, 2.85], [3.72, 14.11, 5.32], [5.83, 5.22, 8.6], [12.32, 0.43, 0.16], [12.71, 0.59, 9.31], [6.77, 1.61, 5.79], [13.88, 6.01, 10.34], [5.06, 4.73, 5.47], [5.96, 4.98, 0.43], [10.67, 7.15, 11.57], [1.2, 5.76, 4.65], [14.37, 0.71, 0.08], [12.5, 6.58, 5.92], [3.92, 1.84, 8.03], [0.58, 10.05, 1.46], [11.5, 10.04, 3.23], [7.45, 4.92, 11.54], [12.38, 10.46, 7.4], [9.31, 10.63, 11.98], [11.83, 11.53, 9.05], [4.36, 4.99, 13.58], [10.2, 4.13, 6.25], [9.79, 6.85, 3.49], [1.29, 12.12, 12.74], [0.27, 3.2, 8.22], [12.92, 5.35, 13.69]], "Te": [[7.9, 11.27, 2.07], [1.72, 8.61, 11.45], [13.87, 12.83, 9.61], [13.99, 1.1, 5.5], [5.94, 1.22, 11.62], [3.78, 8.95, 14.17], [1.33, 10.2, 9.22], [7.5, 12.24, 5.04], [11.36, 1.67, 3.62], [5.22, 10.96, 8.63], [2.92, 7.12, 3.53], [8.59, 1.62, 2.6], [6.85, 8.11, 5.29], [4.13, 11.17, 3.6], [9.81, 13.25, 1.48], [2.77, 9.07, 5.52], [7.24, 1.77, 14.06], [8.66, 13.88, 13.52], [8.64, 10.0, 6.13], [5.74, 13.12, 1.94], [6.49, 13.24, 7.59], [9.01, 14.09, 8.88], [5.82, 11.68, 12.5], [7.88, 1.99, 9.66], [5.17, 9.05, 2.21], [13.67, 8.65, 8.32], [10.35, 1.85, 11.98], [10.32, 0.84, 6.34], [4.16, 1.57, 1.58], [13.47, 12.97, 5.29], [2.66, 6.45, 0.09], [2.43, 14.35, 7.93], [1.84, 0.99, 3.14], [3.25, 0.71, 13.59], [3.25, 12.42, 14.23]]}}, "density": {"method": "The volume that VASP's r²SCAN+rVV10 gave after the learned potential's quench.", "known_error": "It was about 4% under the measured density in 32 chalcogenide glasses and films.", "g_per_cm3": 3.93}, "thermal_conductivity": {"method": "Calculated by the harmonic theory of Allen and Feldman, in r²SCAN+rVV10 without spin, by our plane-wave PAW DFT code. That relaxed the cell's atoms again at its volume, to 0.003 eV/Å, and found its force constants by perturbation theory, at 300 eV and Γ. They were interpolated to 4×4×4 wavevectors, with the long-ranged forces of the Born charges. A mode's diffusivity sums its couplings to the others by the heat flux, and we gave that sum's delta function a Gaussian's standard deviation of 0.44 meV, which is four spacings of the lower half of the modes. The modes have Bose–Einstein statistics, and the structure is frozen at every temperature. Anharmonicity, the long free paths of sound waves, any electrons' heat and a film's interfaces are left out.", "known_error": "It usually reads low, and it failed its check on changes. For about 35 chalcogenide glasses and films at room temperature, it gave a median of about 0.75 of the measured value, and 0.6 to 1.15 for eight in ten. Most bulk selenides read about 0.7, as did Ge₂Sb₂Te₅, the best-measured film, while one laboratory's films and two Te-rich glasses mostly read high. It followed the changes among bulk Ge–Ga–Se glasses, but among like tellurides it did worse than assuming none. Other temperatures are unchecked, and many such glasses soften or crystallise below 600 K.", "at_300_k_w_per_m_k": 0.151, "along_x_y_and_z_at_300_k_w_per_m_k": [0.177, 0.135, 0.139], "by_temperature_w_per_m_k": {"100 K": 0.134, "150 K": 0.143, "200 K": 0.147, "250 K": 0.149, "300 K": 0.151, "400 K": 0.152, "500 K": 0.153, "600 K": 0.153}}, "dielectric_response": {"method": "Perturbation theory in r²SCAN+rVV10 by our DFT code, on one shifted k-point, with the ions' part from the harmonic modes at Γ. One soft mode can dominate that part in a cell.", "known_error": "These weren't checked against measurements, and defect levels in a quenched cell's gap can inflate them. In 99 chalcogenide cells the electronic constant was a median 6% above that of a method in VASP, and the static one 9%. In this cell, the program warned that the k-points may be too few for this response.", "electronic_dielectric_constant": 9.11, "static_dielectric_constant": 21.6, "mean_born_charges_e": {"Ge": 2.77, "S": -1.24, "Te": 0.58}}, "run_times": ["r²SCAN+rVV10 relaxation, perturbation theory with a field and Allen–Feldman sums in our DFT code (100 atoms): 880 s on 16 vCPUs (AMD EPYC)."]}